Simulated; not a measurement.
{"formula": "Sc2Pd2Ga3", "space_group": "C2/m", "property": "orbital make-up of the electronic states", "method": {"name": "r²SCAN, with Löwdin's projections of the states", "program": "our DFT code", "known_error": "In our tests on 61 crystals, our DFT code and VASP agreed within 0.05 eV on a centre and 1 point on a share nine times in ten, but another choice of orbitals often changes a share by 10 to 60% of itself, and typically moves a centre by 0.1 eV, or by 0.3 for an early metal's d and 0.7 for a metal's p."}, "notes": ["Our DFT code projects the states on free atoms' orbitals, made orthogonal by Löwdin's method, and our own script averages over energy, so counts and shares are approximate.", "A shell's centre is the mean energy of the middle 80% of its filled states, over all its element's atoms, and its marks are the means around their 10% and 90% points. Its count includes its share of the bonds, so a formally empty shell has one too.", "Energies are from the Fermi level, and states are counted down to −12 eV, or −17 for Sc 3d, Ga 4s and Ga 4p. A shell may have gaps between its marks, so its centre is a mean and needn't be a level. Weight in a distant band can pull a mark far out, and the centre too.", "Densities of states are of both spins, and are converged to about 5%, except beside narrow peaks and in dips. Those at the Fermi level are averaged over about 0.1 eV, so beside a steep edge they take in its tail.", "The rest of the states lies in shells that aren't named, such as most elements' outer s, or in no orbital, as between the atoms. Most metals' empty p shells aren't projected on, so their neighbours' counts and shares take in part of that weight.", "The d shell of Sc is wide enough to take in part of the neighbours' states, so its weight in the filled states and at the Fermi level can be too high."], "structure": {"cell": {"a": 9.628, "b": 4.229, "c": 6.381, "beta": 112.53}, "sites": [["Sc", "4i", 0.3477, 0, 0.2246], ["Pd", "4i", 0.3628, 0, 0.7846], ["Ga", "2a", 0, 0, 0], ["Ga", "4i", 0.1139, 0, 0.4462]], "relaxed_in": "r²SCAN", "starting_structure": "a calculated one from the Alexandria database"}, "values": {"filled_shells": {"Sc 3d": {"electrons_per_atom": 1.7, "centre_eV": -1.89, "lower_mark_eV": -5.6, "upper_mark_eV": -0.2}, "Pd 4d": {"electrons_per_atom": 9.2, "centre_eV": -3.84, "lower_mark_eV": -5.1, "upper_mark_eV": -2.4}, "Ga 4s": {"electrons_per_atom": 1.1, "centre_eV": -6.97, "lower_mark_eV": -9.4, "upper_mark_eV": -2.0}, "Ga 4p": {"electrons_per_atom": 2.4, "centre_eV": -3.25, "lower_mark_eV": -7.3, "upper_mark_eV": -0.5}}, "states_at_the_fermi_level_per_eV_per_atom": 0.57, "mean_states_per_eV_per_atom_in_ranges_from_the_fermi_level": {"−1.5 to 0 eV": 0.51, "−0.3 to 0 eV": 0.63, "0 to 0.3 eV": 0.53, "0 to 1.5 eV": 0.54}, "shares_at_the_fermi_level_percent": {"Sc 3d": 50, "Ga 4p": 29, "Pd 4d": 10, "Ga 4s": 3, "the rest": 8}, "states_at_the_fermi_level_per_eV_per_atom_of_its_element": {"Sc 3d": 0.99, "Pd 4d": 0.21, "Ga 4s": 0.038, "Ga 4p": 0.39}}, "ground_state": {"method": "r²SCAN", "program": "our DFT code", "energy_above_hull_meV_per_atom": 60, "magnetic_order": "none"}, "notes_on_the_results": {"notes": ["Within 1.5 eV of the Fermi level the density of states, per eV and atom and averaged over about 0.1 eV, is highest (0.80) at +1.10 eV. Within 1.5 eV of the Fermi level it is lowest (0.39) at +0.55 eV."]}, "run_times": {"this_property": ["Our DFT code, r²SCAN single point with density of states (7 atoms, 486 k-points, 3,179-point k-mesh for the density of states): 20 s on 16 vCPUs (AMD EPYC)."]}}